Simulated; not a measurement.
{"formula": "CaNi2Al10", "space_group": "Cmcm", "property": "optical response and colour of a metal", "method": {"name": "r²SCAN", "program": "dft", "known_error": "In our tests on 21 metals, its reflectance near 633 nm missed the measured one by 4 percentage points in the median, but by 19 to 28 in copper, TiN and AuAl₂, and in an earlier test by 38 in VN."}, "notes": ["The spectrum is that of independent particles, without local fields or spin–orbit coupling. The free electrons' damping isn't calculated, but taken as 0.1 eV. The transitions between bands are smeared by 0.1 eV, and their lifetimes, which would smooth peaks and dips, are left out.", "A reflectance is a flat surface's at normal incidence, and the colour is that of its mirror reflection in daylight. They and ε are means over polarisations. The film is free-standing and has that mean ε, and the sunlight is AM1.5G. The sphere is far smaller than the wavelength, and a value for a range is a mean over photon energy.", "The lowest plasmon is taken as the first energy at which ε₁ rises through zero with an ε₂ under 2, or under 5 if that zero is sharp. The strongest peak of energy loss can lie far higher. Over 8 eV ε₁ often grazes zero, so the plasmon can be many eV wide, and another zero could have counted. Its energy hasn't been tested against measurement."], "structure": {"cell": {"a": 8.924, "b": 10.132, "c": 9.009}, "sites": [["Ca", "4c", 0, 0.1219, 0.25], ["Ni", "8d", 0.25, 0.25, 0], ["Al", "8e", 0.2243, 0, 0], ["Al", "8f", 0, 0.1614, 0.5996], ["Al", "8f", 0, 0.3811, 0.0583], ["Al", "8g", 0.1466, 0.6217, 0.25], ["Al", "8g", 0.2332, 0.3628, 0.25]], "relaxed_in": "r²SCAN", "starting_structure": "a calculated one from the Alexandria database"}, "values": {"unscreened_plasma_energy_of_free_electrons_eV": 3.82, "least_unscreened_plasma_energy_over_polarisations_eV": 2.85, "polarisation_of_plasmon_and_onset": "along c", "lowest_plasmon_eV": 15.88, "interband_onset_eV": null, "reflectance_percent": {"450 nm": 67, "550 nm": 69, "633 nm": 70, "650 nm": 70}, "permittivity_at_633_nm": {"ε1": -14, "ε2": 32}, "interband_ε2": {"0.5 eV": 147, "0.75 eV": 80, "1 eV": 62, "1.25 eV": 52, "1.5 eV": 46, "2 eV": 31, "3 eV": 18, "5 eV": 5.8}, "plasmonic_quality_−ε1/ε2_at_633_nm": 0.44, "colour_CIELAB": {"L*": 86, "a*": 0, "b*": 1, "C*": 1}, "sunlight_absorbed_by_an_opaque_piece_percent": 29, "daylight_through_a_10_nm_film_percent": 13, "width_of_hyperbolic_range_eV": 0.0, "absorption_of_a_small_sphere_in_water_um2_per_um3": {"400 to 700 nm": 9.7, "700 to 1350 nm": 2.8}, "mean_interband_ε2_from_800_to_2500_nm": 71}, "ground_state": {"method": "r²SCAN", "program": "dft", "energy_above_hull_meV_per_atom": 32, "magnetic_order": "none"}, "notes_on_the_results": {"notes": ["The free electrons' plasma energy is 3.82 eV (4.1 along a, 2.9 along b and 4.4 along c). The plasmon is given for light polarised along c, where the crystal conducts best. With the transitions between bands, the lowest plasmon lies at 15.88 eV, where that polarisation's ε₁ rises through zero and ε₂, with the free electrons' part, is 0.18.", "For light polarised along c, the ε₂ of the transitions between bands is already over 1 at 0.3 eV, the lowest energy that is looked at, so no onset is given. A clear window, in which it stays under 1 just above the plasmon, is looked for only where the plasmon lies under 5 eV.", "At 633 nm, depending on the polarisation, it reflects 67% along a, 69% along b and 73% along c, a contrast of 5 points by the unrounded values.", "The absorption of a small sphere of it in water has no strong, clear peak between 0.5 and 5 eV, but rises to 61 μm² per μm³ by 5 eV. The sphere's plasmon needs ε₁ near −3.5 and a small ε₂."]}, "run_times": {"this_property": ["r²SCAN single point with independent-particle optics (26 atoms, 150 k-points, 75-point k-mesh for the optics, 232 bands, k·p interpolation between the k-points): 69 s on 16 vCPUs (AMD EPYC)."]}}